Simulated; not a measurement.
{"formula": "NaH3Se2O6", "space_group": "P2_1/c", "property": "relaxed structure and formation energy", "method": {"name": "r²SCAN", "program": "dft", "known_error": "On oxides and halides in our tests, it missed measured formation enthalpies by 0.07 eV per atom and volumes by 1% on average. Its competing phases and elements may have used any of our builds. Put on one zero, their energies agreed within 0.13 meV per atom in nine of ten, but about one magnetic run in fifty ended in another state."}, "notes": ["The hull is built from a list of measured and predicted phases of these elements, in the same method. Most of those were relaxed by a learned potential and then loosely by DFT, which in a few left the potential's cell as it was.", "The formation energy leaves out zero-point energy, which matters with so much hydrogen.", "A label such as H1 counts that element's sites, in the structure's order.", "The formation energy is relative to bcc Na, H₂ molecules, trigonal Se and O₂ molecules.", "The gap in r²SCAN is typically 20 to 30% too narrow, by our tests."], "caution": "Some of these results are doubtful; see the notes after them.", "values": {"formation_energy_eV_per_atom": -1.077, "energy_above_hull_meV_per_atom": 0, "cohesive_energy_eV_per_atom": 3.59, "band_gap_eV": 4.75, "gap_is_direct": false, "least_direct_gap_eV": 4.9, "density_g_per_cm3": 3.24, "volume_Å3_per_atom": 11.96, "magnetic_order": "none", "dimensions_of_bonding": 3, "is_polar": false, "nearest_neighbours_Å": {"H–O": 1.02, "Se–O": 1.66, "Na–O": 2.38}, "neighbours": {"Na": "6 O (2 at 2.38, 2 at 2.39 and 2 at 2.44 Å) [NaO₆ octahedron, angles 81 to 99°]", "H1": "2 O at 1.21 Å (180° apart)", "H2": "1 O at 1.02 Å, facing 1 O at 1.55 Å (O–H···O 176°)", "Se": "3 O (1 at 1.66, 1 at 1.71 and 1 at 1.79 Å) [SeO₃ trigonal pyramid]", "O1": "1 H at 1.55 Å (bonded to another atom), 1 Se at 1.66 Å and 1 Na at 2.44 Å", "O2": "1 H at 1.21 Å, 1 Se at 1.71 Å and 1 Na at 2.39 Å", "O3": "1 H at 1.02 Å, 1 Se at 1.79 Å and 1 Na at 2.38 Å"}, "lowest_mixture_of_other_formulas": [{"formula": "H2SeO3", "space_group": "P2_12_12_1", "share_of_atoms": 0.5, "formation_energy_eV_per_atom": -0.882, "structure_is_from": "the Materials Project"}, {"formula": "NaHSeO3", "space_group": "C2/c", "share_of_atoms": 0.5, "formation_energy_eV_per_atom": -1.259, "structure_is_from": "the Materials Project"}], "energy_above_that_mixture_meV_per_atom": -6}, "measured": ["Measured: density 3.2 g/cm³ (298 K, directly measured density).", "Measured: formation enthalpy -1316.6 kJ/mol (single crystal, 298.15 K, solution/reaction calorimetry).", "Measured: optical gap 4.9 eV (single crystal, 298 K, approximate value, optical absorption edge).", "Measured: optical gap 4.95 eV (α, single crystal, 293 K, optical absorption edge)."], "structure": {"cell": {"a": 5.804, "b": 4.853, "c": 11.564, "beta": 118.19}, "sites": [["Na", "2a", 0, 0, 0], ["H", "2b", 0.5, 0, 0], ["H", "4e", 0.2774, 0.0424, 0.6653], ["Se", "4e", 0.3274, 0.6195, 0.832], ["O", "4e", 0.1463, 0.7089, 0.1936], ["O", "4e", 0.332, 0.6741, 0.4531], ["O", "4e", 0.3519, 0.2099, 0.6415]], "relaxed_in": "r²SCAN", "before_relaxation": {"source": "a calculated one from the Materials Cloud three-dimensional crystals database, as copied in the data set Massive Atomic Diversity", "space_group": "P2_1/c", "cell": {"a": 5.742, "b": 4.739, "c": 11.572, "beta": 118.09}, "sites": [["Na", "2a", 0, 0, 0], ["H", "2b", 0.5, 0, 0], ["H", "4e", 0.2693, 0.029, 0.672], ["Se", "4e", 0.331, 0.6072, 0.8315], ["O", "4e", 0.1386, 0.7033, 0.1956], ["O", "4e", 0.3416, 0.6914, 0.4582], ["O", "4e", 0.3522, 0.2077, 0.6484]]}}, "notes_on_the_results": {"notes": ["A learned potential took the relaxation's first steps, and DFT finished it. Its relaxation looked for no distortion of lower symmetry, except any that an order of spins or orbitals brings. A separate calculation of its harmonic phonons, in the same method, gave an imaginary mode. That may mean that the crystal would distort at 0 K. These values are for the structure as given.", "Through its 6 O, Na shares corners with 6 Se. Through its 3 O, Se shares corners with 3 Na.", "Another structure of this formula, one from the Materials Project in space group Pc, lies 5 meV per atom below the crystal, which counts as a tie, and has nearly the same volume.", "No moments survive from a start with parallel spins.", "The band gap is indirect, from the zone-boundary point k = (0, 0.5, 0.5) to a point near k = (0.5, 0.2, 0). The least direct gap lies at a point near k = (0.5, 0.24, 0). Here k is in the reciprocal axes of the conventional cell."]}, "run_times": {"relaxation_and_ground_state": ["The learned potential PET-MAD, first guess at the structure, which DFT may not use (24 atoms): 14 s on 4 vCPUs (AMD EPYC).", "r²SCAN single point (24 atoms, 36 k-points, spin-polarised): 12 s on 4 vCPUs (AMD EPYC).", "r²SCAN single point (24 atoms, 128 k-points): 6 s on 16 vCPUs (AMD EPYC).", "r²SCAN relaxation (24 atoms, 36 k-points, 7 steps): 19 s on 16 vCPUs (Intel Xeon).", "r²SCAN single point with band energies, 2 runs (24 atoms, 36 k-points): 4 s (bands at 30 k-points) and 15 s (bands at 92 k-points) on 16 vCPUs.", "Together these used 13 vCPU-minutes."]}}